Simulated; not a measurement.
{"formula": "Ag4MgF7", "space_group": "C2/m", "property": "orbital make-up of the electronic states", "method": {"name": "r²SCAN, with Löwdin's projections of the states", "program": "our DFT code", "known_error": "In our tests on 61 crystals, our DFT code and VASP agreed within 0.05 eV on a centre and 1 point on a share nine times in ten, but another choice of orbitals often changes a share by 10 to 60% of itself, and typically moves a centre by 0.1 eV, or by 0.3 for an early metal's d and 0.7 for a metal's p."}, "notes": ["Our DFT code projects the states on free atoms' orbitals, made orthogonal by Löwdin's method, and our own script averages over energy, so counts and shares are approximate.", "A shell's centre is the mean energy of the middle 80% of its filled states, over all its element's atoms, and its marks are the means around their 10% and 90% points. Its count includes its share of the bonds, so a formally empty shell has one too.", "What a shell has below the lowest energy that is counted, as in the 2s bands of N, O and F, is left out, so its count can be short.", "Energies are from the Fermi level, and states are counted down to −12 eV. A shell may have gaps between its marks, so its centre is a mean and needn't be a level. Weight in a distant band can pull a mark far out, and the centre too.", "Densities of states are of both spins, and are converged to about 5%, except beside narrow peaks and in dips. Those at the Fermi level are averaged over about 0.1 eV, so beside a steep edge they take in its tail.", "The rest of the states lies in shells that aren't named, such as most elements' outer s, or in no orbital, as between the atoms. Most metals' empty p shells aren't projected on, so their neighbours' counts and shares take in part of that weight.", "The remaining notes are on the crystal's structure and ground state.", "Without a U, r²SCAN can turn an insulating oxide or halide with moments into a metal.", "r²SCAN can give a metal moments that are too large, or that the real one lacks, and can choose the wrong order."], "caution": "The crystal's structure or ground state is in some doubt; see the notes after the results.", "structure": {"cell": {"a": 15.988, "b": 3.761, "c": 5.452, "beta": 104.96}, "sites": [["Ag", "4i", 0.3119, 0, 0.8369], ["Ag", "4i", 0.4111, 0, 0.4024], ["Mg", "2a", 0, 0, 0], ["F", "2b", 0, 0.5, 0], ["F", "4i", 0.0692, 0, 0.3565], ["F", "4i", 0.1136, 0, -0.0967], ["F", "4i", 0.2627, 0, 0.2958]], "relaxed_in": "r²SCAN", "starting_structure": "a calculated one from the Alexandria database"}, "values": {"filled_shells": {"Ag 4d": {"electrons_per_atom": 9.8, "centre_eV": -1.74, "lower_mark_eV": -4.0, "upper_mark_eV": -0.6}, "F 2p": {"electrons_per_atom": 5.7, "centre_eV": -3.76, "lower_mark_eV": -5.1, "upper_mark_eV": -1.4}}, "states_at_the_fermi_level_per_eV_per_atom": 0.37, "mean_states_per_eV_per_atom_in_ranges_from_the_fermi_level": {"−1.5 to 0 eV": 1.15, "−0.3 to 0 eV": 0.58, "0 to 0.3 eV": 0.26, "0 to 1.5 eV": 0.056}, "shares_at_the_fermi_level_percent": {"Ag 4d": 68, "F 2p": 30, "the rest": 1}, "states_at_the_fermi_level_per_eV_per_atom_of_its_element": {"Ag 4d": 0.76, "F 2p": 0.19}}, "ground_state": {"method": "r²SCAN", "program": "our DFT code", "energy_above_hull_meV_per_atom": 46, "magnetic_order": "ferromagnetic", "kind_of_order_is_decided_in_this_method": false}, "notes_on_the_results": {"notes": ["Within 1.5 eV of the Fermi level the density of states, per eV and atom and averaged over about 0.1 eV, is highest (2.72) at the lower end of that range. Unaveraged, it is under 0.002, as in a gap or a very light band, from about +0.38 to +1.68 eV.", "The remaining notes are on the crystal's structure and ground state.", "The crystal's relaxation moved far from the starting structure.", "The magnetic order is undecided, since the lowest states are too close to rank with confidence.", "The ground state's Fermi level lies about 0.4 eV below a gap of about 1.2 eV, with 1 hole between them for every 12 atoms."]}, "run_times": {"this_property": ["Our DFT code, r²SCAN single point with density of states (12 atoms, 700 k-points, 4,212-point k-mesh for the density of states, spin-polarised): 2.8 min on 16 vCPUs (AMD EPYC)."]}}